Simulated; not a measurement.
{"formula": "MnCuAuGa", "space_group": "F-43m", "property": "relaxed structure and formation energy", "method": {"name": "r²SCAN", "program": "our DFT code", "known_error": "On magnetic metals in our tests, it missed measured formation enthalpies by 0.08 eV per atom and volumes by 2% on average. Its competing phases and elements may have used any of our builds. Put on one zero, their energies agreed within 0.13 meV per atom in nine of ten, but about one magnetic run in fifty ended in another state."}, "notes": ["A learned potential took the relaxation's first steps, and DFT finished it. No distortion of lower symmetry was looked for, except any that an order of spins or orbitals brings, so the crystal may be unstable against one.", "The values with spin–orbit coupling rest on a further run, with no atom moved and the spins started along c. All the others leave it out. In our tests on six compounds, our DFT code and VASP differed by 0.01 eV per atom on average in the coupling's effect on the formation energy.", "The hull is built from a list of measured and predicted phases of these elements, in the same method. Most of those were relaxed by a learned potential and then loosely by DFT, which in a few left the potential's cell as it was.", "In our tests the cohesive energies of 22 transition metals missed by 0.4 eV per atom on average, and a compound carries its elements' errors in proportion.", "The states at the Fermi level are averaged over about 0.1 eV.", "Our list of phases has no other structure of this formula, so none was compared.", "r²SCAN can give a metal moments that are too large, or that the real one lacks, and can choose the wrong order."], "caution": "Some of these results are doubtful; see the notes after them.", "structure": {"cell": {"a": 6.184}, "sites": [["Mn", "4a", 0, 0, 0], ["Cu", "4c", 0.25, 0.25, 0.25], ["Au", "4d", 0.75, 0.75, 0.75], ["Ga", "4b", 0.5, 0.5, 0.5]], "relaxed_in": "r²SCAN", "before_relaxation": {"source": "a calculated one from the Open Quantum Materials Database", "space_group": "F-43m", "cell": {"a": 6.214}, "sites": [["Mn", "4a", 0, 0, 0], ["Cu", "4c", 0.25, 0.25, 0.25], ["Au", "4d", 0.75, 0.75, 0.75], ["Ga", "4b", 0.5, 0.5, 0.5]]}}, "values": {"formation_energy_eV_per_atom": -0.161, "energy_above_hull_meV_per_atom": 77, "cohesive_energy_eV_per_atom": 3.51, "band_gap_eV": 0.0, "states_at_fermi_level_per_eV_per_atom": 0.33, "unenhanced_sommerfeld_coefficient_mJ_per_K2_per_mol_of_atoms": 0.79, "density_g_per_cm3": 10.82, "volume_Å3_per_atom": 14.78, "magnetic_order": "ferromagnetic", "kind_of_order_is_decided_in_this_method": true, "net_moment_μB_per_formula_unit": 4.09, "formation_energy_with_spin_orbit_eV_per_atom": -0.176, "band_gap_with_spin_orbit_eV": 0.0, "states_at_fermi_level_with_spin_orbit_per_eV_per_atom": 0.33, "dimensions_of_bonding": 3, "is_polar": false, "nearest_neighbours_Å": {"Cu–Ga": 2.68, "Mn–Au": 2.68, "Mn–Cu": 2.68}, "neighbours": {"Mn": "4 Cu at 2.68 Å, 4 Au at 2.68 Å and 6 Ga at 3.09 Å", "Cu": "4 Mn at 2.68 Å, 4 Ga at 2.68 Å and 6 Au at 3.09 Å", "Au": "4 Mn at 2.68 Å, 4 Ga at 2.68 Å and 6 Cu at 3.09 Å", "Ga": "4 Cu at 2.68 Å, 4 Au at 2.68 Å and 6 Mn at 3.09 Å"}, "lowest_mixture_of_other_formulas": [{"formula": "Cu9Ga4", "space_group": "P-43m", "share_of_atoms": 0.361, "formation_energy_eV_per_atom": -0.118, "structure_is_from": "the Materials Project"}, {"formula": "MnAu", "space_group": "P4/mmm", "share_of_atoms": 0.222, "formation_energy_eV_per_atom": -0.345, "structure_is_from": "the Materials Project"}, {"formula": "AuGa2", "space_group": "Fm-3m", "share_of_atoms": 0.208, "formation_energy_eV_per_atom": -0.225, "structure_is_from": "the Materials Project"}, {"formula": "Mn2Au", "space_group": "I4/mmm", "share_of_atoms": 0.208, "formation_energy_eV_per_atom": -0.344, "structure_is_from": "the Materials Project"}], "energy_above_that_mixture_meV_per_atom": 77}, "notes_on_the_results": {"notes": ["In a separate calculation of its elastic constants at 0 K, a strain lowered the structure's energy, so it came out mechanically unstable. These values are for it undistorted.", "The formation energy is relative to antiferromagnetic δ-Mn (lower in r²SCAN than its usual form), fcc Cu, fcc Au and α-Ga."]}, "run_times": {"relaxation_and_ground_state": ["The learned potential PET-OMat, first guess at the structure, which DFT may not use (4 atoms): 6 s on 4 vCPUs (AMD EPYC).", "Our DFT code, r²SCAN single point, 9 runs (spin-polarised): from 6 s (4 atoms, 6×6×6 k-mesh) to 44 s (8 atoms, 720 k-points) on 4 vCPUs, summing to 3.0 min.", "Our DFT code, r²SCAN single point (16 atoms, 1,024 k-points, spin-polarised): 36 s on 16 vCPUs (AMD EPYC).", "Our DFT code, r²SCAN relaxation (4 atoms, 9×9×9 k-mesh, spin-polarised, 4 steps): 14 s on 4 vCPUs (Intel Xeon).", "Our DFT code, r²SCAN relaxation, 6 runs (spin-polarised): from 12 s (4 atoms, 15×15×15 k-mesh, 4 steps) to 34 s (16 atoms, 196 k-points, 5 steps) on 16 vCPUs (AMD EPYC), summing to 1.8 min.", "Our DFT code, r²SCAN single point with band energies (4 atoms, 16×16×16 k-mesh, bands at 132 k-points, spin-polarised): 23 s on 4 vCPUs (Intel Xeon).", "Our DFT code, r²SCAN single point with density of states (4 atoms, 13×13×13 k-mesh, spin-polarised): 15 s on 4 vCPUs (Intel Xeon).", "Our DFT code, r²SCAN+SOC single point with density of states (4 atoms, 13×13×13 k-mesh): 21 s on 16 vCPUs (AMD EPYC).", "Together these used 59 vCPU-minutes."]}}